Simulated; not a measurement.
{"formula": "EuNpO3", "space_group": "Pnma", "property": "magnetic ordering temperature, exchange couplings and magnons", "method": {"name": "r²SCAN+U (U = 5.4 eV on Eu and 1 eV on Np) linear response, with a classical Monte Carlo", "program": "The DFT code and UppASD 6.0.2", "known_error": "In our tests its ordering temperature was within a fifth of the measured one for two antiferromagnetic insulators of Eu, but up to nearly twice it for two ferromagnetic ones and for MnF₂, and 14 to 41% too low for 9 of 12 insulators of 3d elements."}, "notes": ["The spins are turned slightly, with all the electrons free to relax, and the energy is mapped on E = −Σ J e·e over pairs of unit vectors, so a positive J favours parallel spins.", "The response is on a k-mesh of 64 points, with 212 empty bands and a smearing of 0.05 eV.", "The Curie–Weiss temperature is much rougher than an ordering temperature, and can have the wrong sign where couplings compete.", "The model leaves out the spins' dipolar energy, which matters where they order at a few kelvin.", "With a U the couplings and magnons may still be too strong. Classical spins order too low, which can hide that in the temperature.", "The remaining notes are on the crystal's structure and ground state.", "r²SCAN can make the volume of a compound of divalent Eu 5% too small.", "The ground state's moments on neptunium are the spins alone, without the orbital moments that spin–orbit coupling brings. The real moments on neptunium, and their order, may be quite different, or they may vanish.", "r²SCAN puts europium's filled 4f states too high, so the real gap may be much wider than r²SCAN's.", "The ground state's two gaps alone don't show whether spin–orbit coupling has inverted the bands.", "With spin–orbit coupling a gap in r²SCAN+U is usually too narrow, unless the bands are inverted, so it needn't be nearer the real one than the gap without.", "r²SCAN+U can choose the wrong magnetic order, or give one to a crystal that really has none."], "caution": "Some of these results are doubtful; see the notes after them.", "structure": {"cell": {"a": 6.144, "b": 8.565, "c": 5.947}, "sites": [["Eu", "4c", 0.0513, 0.25, 0.4826], ["Np", "4a", 0, 0, 0], ["O", "4c", 0.4467, 0.25, 0.6232], ["O", "8d", 0.1994, 0.5668, 0.6975]], "relaxed_in": "r²SCAN+U (U = 1 eV on Np)", "starting_structure": "a calculated one from the Materials Project"}, "values": {"curie_temperature_K": null}, "ground_state": {"method": "r²SCAN+U", "program": "dft", "energy_above_hull_meV_per_atom": 22, "magnetic_order": "ferromagnetic"}, "notes_on_the_results": {"notes": ["Because of the f moments of Np, none of the figures below is given as a value.", "In this calculation it is an insulator. Its spins are Eu 6.96 and Np 3.03 μB, with what they induce around them. Spin–orbit coupling is left out, and the functional describes the f moments of Np badly, so what follows may be far from the truth.", "The chief couplings in meV, each with the first atom's number of such neighbours: Eu–Np +2.37 (2 at 3.49 Å), +1.86 (2 at 3.59 Å), +1.44 (2 at 3.76 Å), +0.88 (2 at 4.01 Å); Eu–Eu −0.01 (2 at 4.13 Å), +0.12 (4 at 5.76 Å); Np–Np +1.02 (6 at 4.28 Å).", "All of one atom's couplings add up to: Eu +14.1, Np +19.5 meV. The model fades them out between 7 and 14 Å, and each sum is of the faded ones, though the chief couplings are given whole.", "In the model this order is stable against every small turn, so no spiral, canting or other order lies lower.", "In a classical Monte Carlo (UppASD) it orders at 52 K, against 66 K in mean field. The Curie–Weiss temperature is +44 K for these classical spins.", "Magnons, by UppASD's linear spin-wave theory without anisotropy: their band is 17 meV wide, and the stiffness D of ħω = Dq² is 17 meV Å². That is an exchange stiffness A of 0.86 pJ/m.", "In our tests this response put near neighbours' couplings up to about 4 meV too far in favour of the order that it started from. With couplings as weak as these, that can decide whether the order is stable, and raise its temperature and its magnons' energies and speeds.", "With the same couplings, quantum spins that all had one S would have mean-field and Curie–Weiss temperatures (S + 1)/S times as large as these classical ones. But the model's moments differ in size, and if the real spins do too, no such factor holds."]}, "run_times": {"this_property": ["r²SCAN+U single point (20 atoms, 72 k-points, spin-polarised, light settings): 43 s on 16 vCPUs (Intel Xeon).", "r²SCAN+U single point with exchange couplings (20 atoms, 64 k-points, spin-polarised): 8.8 min on 16 vCPUs (Intel Xeon).", "UppASD, classical Heisenberg Monte Carlo temperature scan with the model's ground state and spin waves (8 spins and 1,204 couplings per cell, supercells of some thousands of spins): 19 s on 16 vCPUs (Intel Xeon).", "Together these used 2.6 vCPU-hours."]}}